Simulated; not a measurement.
{"subject": "GaP with In on 3.12% of the Ga sites (7.7×10²⁰ cm⁻³)", "series": ["Dopants on 3.12% of the Ga sites of GaP (7.7×10²⁰ cm⁻³)", "In on Ga in GaP"], "host": {"name": "GaP", "space_group": "F-43m", "conventional_vectors_ang": {"a": [5.452, 0.0, 0.0], "b": [0.0, 5.452, 0.0], "c": [0.0, 0.0, 5.452]}, "about": "Its lattice was relaxed beforehand in our DFT code, with r²SCAN.", "conduction_edge_at": "0.86 of the way from Γ to X", "valence_edge_at": "Γ"}, "cell": {"about": "One neutral dopant in a periodic cell with the undoped lattice, so the dopants form an ordered array, all of them substitutional, with no pairs, clusters or compensating defects. It doesn't show whether so much can be dissolved, or how much of it would be active in a real sample. In particular, one neutral dopant can't form a negative DX centre by taking another's electron.", "formula": "Ga31P32In", "nearest_dopants_apart_ang": 10.9, "vectors_ang": [[10.904, 0.0, 0.0], [0.0, 10.904, 0.0], [0.0, 0.0, 10.904]]}, "structure": {"method": "r²SCAN in VASP 6.6.1 (our patched build), on a k-mesh of 3×3×3, through Γ, with our own optimiser. PBEsol first relaxed 6 starts with no symmetry in a cell of 64 atoms: the dopant on its site, with its neighbours moved out or in, with a bond broken in either of two ways, and shaken. r²SCAN then relaxed the lowest few there, each with the symmetry that it nearly had, and the best once more with no symmetry and a bond stretched. A form with less symmetry is taken only if it's lower by about 0.03 eV. In r²SCAN, a dopant whose valence differs from the replaced atom's began with a moment, and unless one is given lost it, or was lower without it. A hybrid's own relaxation, which wasn't run, might trap a carrier that this leaves free.", "site": "Ga site, beside 4 P", "point_group": "-43m", "keeps_the_site's_symmetry": true, "dopant's_move_ang": 0.0, "bonds_ang": ["P 2.497", "P 2.497", "P 2.497", "P 2.497"], "the_replaced_atom's_bonds_ang": ["P 2.361", "P 2.361", "P 2.361", "P 2.361"], "atoms_near_the_dopant_ang": ["In 0.000 0.000 0.000", "P -1.442 -1.442 1.442", "P -1.442 1.442 -1.442", "P 1.442 -1.442 -1.442", "P 1.442 1.442 1.442", "Ga 0.002 2.750 2.750", "Ga -0.002 2.750 -2.750", "Ga -0.002 -2.750 2.750", "Ga 0.002 -2.750 -2.750", "Ga 2.750 0.002 2.750", "Ga 2.750 -0.002 -2.750", "Ga 2.750 2.750 0.002", "Ga 2.750 -2.750 -0.002", "Ga -2.750 -0.002 2.750", "Ga -2.750 0.002 -2.750", "Ga -2.750 2.750 -0.002", "Ga -2.750 -2.750 0.002"]}, "lattice_strain": {"method": "r²SCAN in VASP 6.6.1 (our patched build): the doped cell's stress, less the undoped cell's and corrected for the plane waves' cutoff and the forces left on its atoms, over the host's stiffness. This is the strain that would free the cell, to first order, averaged over the dopant's orientations. It includes the free carriers' own effect. The bands below are at the undoped lattice, and the gap's further change is the undoped host's under this strain, in r²SCAN.", "known_error": "Against measured lattices, for 17 dopants in Si, Ge, diamond, GaAs, GaSb and two oxides, the median error in the strain over the dopants' density was 0.25 Å³, or 9%, with every sign right, which passed our check. In those oxides, Nb's in SrTiO₃ was 1% too large, and Sn's in In₂O₃ 37% too small. It has no layered host.", "mean_linear_strain_percent": 0.263, "linear_strain_over_the_dopants'_density_ang3": 3.41, "gap's_further_change_eV": 0.013}, "bands": {"method": "Each method is a self-consistent run in VASP 6.6.1 (our patched build) on the structure above, with a Gaussian smearing of 0.08 eV and no spin–orbit coupling. Our own script unfolds its orbitals by projecting them on the host's Bloch states. A doped cell's band edge is where most of the weight of the host's edge state has gone, so the dopant's own states may lie in the gap beyond it. Where the dopant splits degenerate states, an edge or valley is the mean of those that fold onto one k-point of the cell. Changes are from the same cell with no dopant, and an edge's own shift is against the mean potential at the cores of the host's atoms beyond the dopant's neighbours. A share on an atom is that of the weight within all the atoms' spheres. Carriers count as free where over half of their orbital (or 35%, if that gives a whole number of them) lies on the host's few states nearest the edge, or nearly all on its nearest dozen, and the edge itself holds some. Two filled orbitals that share one such state evenly count as one. The plane waves reach 430 eV, with the PAW files Ga_d_GW, In_d_GW and P_GW. The array folds host states near the conduction edge onto each other, and the dopant's self-consistent potential mixes them. The scattering potential is the root-mean-square matrix element between those that first become nearly level, about 0.03 eV from the edge and 1.15 Å⁻¹ apart, times the cell's volume. Where a second band is nearly level at the same wavevector, the mean includes the element with it too, which may be zero by symmetry. In the Born approximation the rate of scattering between them goes as its square. It isn't a mobility, and says nothing of scattering between other states. It's left out where the dopant mixes them strongly with further levels.", "known_error": "For 11 isovalent dopants in tetrahedral hosts and In₂O₃, HSE06's change of gap, with the lattice free, always had the measured sign, and a median error of 0.02 eV, or 18% (15 to 34% in the meta-GGAs). It missed our check on the differences between one host's dopants. In our tests on F in ZnO and Al in Si, a cutoff of 620 eV with finer grids moved the meta-GGAs' change of gap, Fermi level and mass by at most 1%. For Al in 54 atoms of Si, a finer k-mesh moved HSE06's by 3%, 1% and under 1%. The array's shape matters. For 147 dopants in two shapes of cell, scaled to one concentration, r²SCAN's change of gap differed by a median of 0.012 eV (28% of it), and for one in ten by over 0.04 eV, or more than its own size. ", "HSE06, a screened hybrid": {"k_mesh": "2×2×2, shifted off Γ", "spin": "It was run without spin.", "outcome": "It gives no free carriers.", "undoped_gap_eV": 2.262, "gap_change_eV": -0.014, "conduction_edge": {"shift_eV": 0.001, "weight_kept_percent": 99, "on_the_dopant_percent": 1.8}, "valence_edge": {"shift_eV": 0.015, "weight_kept_percent": 99, "on_the_dopant_percent": 1.2}, "gap_between_the_cell's_filled_and_empty_bands_at_the_k_points_run_eV": 2.248, "next_valleys": [{"band": "conduction", "at": "L", "from_the_edge_when_undoped_eV": 0.24, "change_eV": 0.01}, {"band": "conduction", "at": "Γ", "from_the_edge_when_undoped_eV": 0.508, "change_eV": 0.021}], "conduction_band_at_the_level_that_one_electron_for_each_dopant_would_reach": {"slope_over_the_undoped_band's": 1.0, "at_each_pair_of_k_points": [1.01, 0.99, 0.99, 1.0], "with_only_the_seven_nearest_put_down_to_the_array": 0.99, "with_the_array's_own_slowing": 0.99, "weight_kept_percent": 98, "on_the_dopant_percent": 1.7, "mostly_in_its_shell": "p", "on_the_replaced_atom_when_undoped_percent": 1.9}}, "r²SCAN, a meta-GGA": {"k_mesh": "6×6×6, shifted off Γ", "spin": "It was run without spin.", "outcome": "It gives no free carriers.", "undoped_gap_eV": 1.85, "gap_change_eV": 0.006, "conduction_edge": {"shift_eV": 0.021, "weight_kept_percent": 97, "on_the_dopant_percent": 1.8}, "valence_edge": {"shift_eV": 0.015, "weight_kept_percent": 99, "on_the_dopant_percent": 1.2}, "gap_between_the_cell's_filled_and_empty_bands_at_the_k_points_run_eV": 1.849, "next_valleys": [{"band": "conduction", "at": "L", "from_the_edge_when_undoped_eV": 0.184, "change_eV": -0.007}, {"band": "conduction", "at": "Γ", "from_the_edge_when_undoped_eV": 0.486, "change_eV": -0.001}], "conduction_band_at_the_level_that_one_electron_for_each_dopant_would_reach": {"slope_over_the_undoped_band's": 0.98, "at_each_pair_of_k_points": [1.0, 0.99, 0.94, 0.99], "with_only_the_seven_nearest_put_down_to_the_array": 0.98, "with_the_array's_own_slowing": 0.97, "weight_kept_percent": 97, "on_the_dopant_percent": 1.6, "mostly_in_its_shell": "p", "on_the_replaced_atom_when_undoped_percent": 1.9}, "scattering_potential_for_electrons_eV_ang3": 7.0}, "TASK, a meta-GGA made for band gaps": {"k_mesh": "6×6×6, shifted off Γ", "spin": "It was run without spin.", "outcome": "It gives no free carriers.", "undoped_gap_eV": 2.371, "gap_change_eV": -0.014, "conduction_edge": {"shift_eV": 0.006, "weight_kept_percent": 99, "on_the_dopant_percent": 1.6}, "valence_edge": {"shift_eV": 0.02, "weight_kept_percent": 99, "on_the_dopant_percent": 1.2}, "gap_between_the_cell's_filled_and_empty_bands_at_the_k_points_run_eV": 2.349, "next_valleys": [{"band": "conduction", "at": "L", "from_the_edge_when_undoped_eV": 0.232, "change_eV": 0.009}, {"band": "conduction", "at": "Γ", "from_the_edge_when_undoped_eV": 0.797, "change_eV": 0.034}], "conduction_band_at_the_level_that_one_electron_for_each_dopant_would_reach": {"slope_over_the_undoped_band's": 0.99, "at_each_pair_of_k_points": [1.01, 0.97, 0.99, 0.99], "with_only_the_seven_nearest_put_down_to_the_array": 0.99, "with_the_array's_own_slowing": 0.99, "weight_kept_percent": 98, "on_the_dopant_percent": 1.4, "mostly_in_its_shell": "p", "on_the_replaced_atom_when_undoped_percent": 1.9}}, "LAK, a meta-GGA made for gaps and bonding": {"k_mesh": "6×6×6, shifted off Γ", "spin": "It was run without spin.", "outcome": "It gives no free carriers.", "undoped_gap_eV": 2.245, "gap_change_eV": 0.006, "conduction_edge": {"shift_eV": 0.021, "weight_kept_percent": 97, "on_the_dopant_percent": 1.8}, "valence_edge": {"shift_eV": 0.015, "weight_kept_percent": 99, "on_the_dopant_percent": 1.3}, "gap_between_the_cell's_filled_and_empty_bands_at_the_k_points_run_eV": 2.242, "next_valleys": [{"band": "conduction", "at": "L", "from_the_edge_when_undoped_eV": 0.23, "change_eV": -0.008}, {"band": "conduction", "at": "Γ", "from_the_edge_when_undoped_eV": 0.665, "change_eV": null}], "conduction_band_at_the_level_that_one_electron_for_each_dopant_would_reach": {"slope_over_the_undoped_band's": 0.98, "at_each_pair_of_k_points": [1.1, 0.99, 0.96, 0.95], "with_only_the_seven_nearest_put_down_to_the_array": 0.98, "with_the_array's_own_slowing": 0.98, "weight_kept_percent": 97, "on_the_dopant_percent": 1.6, "mostly_in_its_shell": "p", "on_the_replaced_atom_when_undoped_percent": 1.9}, "scattering_potential_for_electrons_eV_ang3": 10.0}, "agreement": "The methods agree on the number of free carriers. At the undoped lattice the gap narrows in HSE06 and TASK, and changes by no more than 0.01 eV in r²SCAN and LAK."}, "run_times": ["PBEsol relaxation of a doped cell in VASP, 6 runs (64 atoms): 224 to 420 s each on 8 vCPUs (AMD EPYC).", "r²SCAN relaxation of a doped cell in VASP, 2 runs (64 atoms): 557 to 3,264 s each on 32 vCPUs (AMD EPYC, Intel Xeon).", "r²SCAN stress of the doped cell in VASP (64 atoms): 1,367 s on 32 vCPUs (AMD EPYC).", "r²SCAN stress of the undoped cell in VASP (64 atoms): 1,033 s on 32 vCPUs (Intel Xeon).", "r²SCAN bands of the doped cell in VASP (64 atoms): 1,228 s on 32 vCPUs (AMD EPYC).", "r²SCAN bands of the undoped cell in VASP (64 atoms): 984 s on 32 vCPUs (AMD EPYC).", "TASK bands of the doped cell in VASP (64 atoms): 2,265 s on 32 vCPUs (AMD EPYC).", "TASK bands of the undoped cell in VASP (64 atoms): 3,994 s on 32 vCPUs (AMD EPYC).", "LAK bands of the doped cell in VASP (64 atoms): 970 s on 32 vCPUs (Intel Xeon).", "LAK bands of the undoped cell in VASP (64 atoms): 972 s on 32 vCPUs (AMD EPYC).", "HSE06 bands of the doped cell in VASP (64 atoms): 7,062 s on 32 vCPUs (AMD EPYC).", "HSE06 bands of the undoped cell in VASP (64 atoms): 5,835 s on 32 vCPUs (AMD EPYC)."]}